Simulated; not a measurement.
{"formula": "FeSc2SnO6", "space_group": "P1", "property": "surface energy and band edges", "of": {"face": "(0 1 0)", "terminations": ["2 O, with FeSn at 0.36 Å beneath it as cut", "O, with O at 0.15 Å and 2 Sc at 0.41 Å beneath it as cut"]}, "method": {"name": "r²SCAN+U (U = 2.5 eV on Fe) on a slab", "program": "dft"}, "notes": ["The cut breaks 6.7 Sc–O (2.06 to 2.07 Å), 3.3 Fe–O (2.14 Å) and 3.3 Sn–O (2.03 Å) bonds per nm², for the two new faces together.", "The slab's two sides differ, so its energy and stress are their means, and any pair of numbers is in the order of the terminations.", "With a U, the d or f electrons at a face may have several states, and no other was sought.", "The slab is bare and stoichiometric. A learned potential (PET-OMat) chose its cut.", "The values leave out spin–orbit coupling.", "The remaining notes are on the crystal's structure and ground state.", "In our tests on oxides, the gap in r²SCAN with a U missed measured ones by 0.5 eV on average, and was about as often too wide as too narrow.", "r²SCAN+U can choose the wrong magnetic order, or give one to a crystal that really has none."], "caution": "Some of these results are doubtful; see the notes after them.", "values": {"mean_surface_energy_J_per_m2": null, "ionisation_energy_eV": null, "electron_affinity_eV": null}, "structure": {"cell": {"a": 5.304, "b": 5.328, "c": 5.647, "alpha": 117.23, "beta": 90.97, "gamma": 119.58}, "sites": [["Fe", "1a", 0, 0, 0], ["Sc", "1a", 0.2157, 0.4295, 0.6376], ["Sc", "1a", 0.7182, 0.4359, 0.1409], ["Sn", "1a", 0.5092, 0.0151, 0.5178], ["O", "1a", 0.1214, 0.5377, 0.3304], ["O", "1a", 0.322, 0.2213, 0.817], ["O", "1a", 0.4091, 0.2099, 0.3197], ["O", "1a", 0.6083, 0.9163, 0.8233], ["O", "1a", 0.8006, 0.9155, 0.331], ["O", "1a", 0.9067, 0.5001, 0.8161]], "relaxed_in": "r²SCAN+U (U = 2.5 eV on Fe)", "starting_structure": "a calculated one from the Alexandria database", "slab": {"atoms": 100, "thickness_A": 19.6, "surface_cell": {"a": 5.3, "b": 11.3, "gamma": 89.0}}}, "ground_state": {"method": "r²SCAN+U", "program": "dft", "energy_above_hull_meV_per_atom": 44, "magnetic_order": "antiferromagnetic"}, "notes_on_the_results": {"notes": ["Those differ slightly, which adds to the error of any difference between the runs, and can by itself fail a check.", "As cut, the slab has an electric field inside, from a polar cut or from charge that passes between its sides, and it wasn't relaxed. Another termination of this face needn't have one. Such a field tilts a slab's levels, and makes its energy depend on its thickness. So its figures are unreliable, and none is given as a value.", "The remaining notes are on the crystal's structure and ground state.", "The lowest calculated mixture of competing phases rests on the fitted energy of Fe, with which that metal's compounds are usually off by 0.1 eV for each of its atoms, and seldom by over 0.3. Alloys and other metal-rich compounds of Fe are left out in r²SCAN+U, and one of them might lower the mixture."], "on_the_method": {"known_error": "None applies, since it gives no value."}}, "run_times": {"this_property": ["The learned potential PET-OMat, first guess at the structure, which DFT may not use (20 atoms): 9 s on 4 vCPUs (AMD EPYC).", "The learned potential PET-OMat, screening and relaxations of candidate slabs, 6 runs: from 67 s (at most 96 atoms, 1 face) to 5.3 min (at most 96 atoms, 12 faces) on 16 vCPUs (AMD EPYC), summing to 13 min.", "r²SCAN+U single point, 18 runs (spin-polarised): from 10 s (20 atoms, 48 k-points) to 23 min (60 atoms, 121 k-points, cell with vacuum) on 16 vCPUs, summing to 2.2 h.", "r²SCAN+U single point, 4 runs (100 atoms, 66 k-points, spin-polarised, cell with vacuum): 15 to 32 min each on 32 vCPUs, summing to 89 min.", "r²SCAN+U single point, with its SCF unconverged (60 atoms, 16 k-points, spin-polarised, cell with vacuum): 7.4 min on 16 vCPUs (AMD EPYC).", "r²SCAN+U single point, 2 runs (60 atoms, spin-polarised, cell with vacuum): 50 min (16 k-points) and 94 min (121 k-points) on 32 vCPUs (Intel Xeon).", "r²SCAN+U relaxation in a fixed cell, with its SCF unconverged (40 atoms, 16 k-points, spin-polarised, cell with vacuum): 2.7 min on 16 vCPUs (AMD EPYC).", "r²SCAN+U relaxation in a fixed cell (40 atoms, 16 k-points, spin-polarised, cell with vacuum, 12 steps): 82 min on 32 vCPUs (Intel Xeon).", "r²SCAN+U relaxation in a fixed cell, 4 runs (spin-polarised): from 77 s (20 atoms, 48 k-points, 6 steps) to 25 min (60 atoms, 49 k-points, cell with vacuum, 8 steps) on 16 vCPUs (Intel Xeon), summing to 48 min.", "r²SCAN+U single point with band energies (20 atoms, 32 k-points, bands at 1 k-point, spin-polarised): 8 s on 16 vCPUs (AMD EPYC).", "HSE06 single point, 2 runs (20 atoms, 32 k-points, spin-polarised): 56 to 86 s each on 16 vCPUs.", "PBEsol+U single point, 2 runs (20 atoms, 12 k-points, spin-polarised): 14 to 21 s each on 4 vCPUs (AMD EPYC).", "PBEsol+U search for the lowest filling of the orbitals (20 atoms, 12 k-points, spin-polarised, light settings): 35 s on 4 vCPUs (AMD EPYC).", "Together these used 223 vCPU-hours.", "These runs were for 8 cuts of its faces together."]}}